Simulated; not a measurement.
{"material": "amorphous Lu₀.₉Ti₀.₁O₁.₅₅ on GaN", "family": "amorphous insulators on GaN and silicon carbide", "design": {"channel": "GaN", "host": "Lu", "guest": "Ti", "share": 0.1, "nitrogen": 0}, "what": "one periodic stack of amorphous Lu₀.₉Ti₀.₁O₁.₅₅ and GaN(0001), with two interfaces", "formula": "Ga120Lu36Ti4H18N120O71", "method": "Quenched from the melt with the learned potential PET-MAD, and partly relaxed in r²SCAN with the channel's inner planes held. The barriers use this stack's line-up, HSE06 edges for the channel, and dielectric-dependent PBE0 edges for the vibrating glass. The channel is two mirrored halves, whose backs are capped with hydrogen and face each other across a gap.", "check_against_measurements": {"summary": "Barriers for holes were compared with 18 photoemission values from three groups, mostly of simple oxides on GaN. A change of insulator within one group's values was 0.63 eV off, against 1.03 eV for predicting no change, but among the metal oxides alone it was hardly better than predicting no change. Barriers for electrons failed the same check (1.6 eV off, no better than no change), and oxynitrides, the interface's own dipole and the other properties are unchecked.", "properties": {"barrier for holes": {"bar": "missed, with an error in a change of 0.63 eV, where 0.5 was allowed and predicting no change gives 1.03", "least_change_taken_as_resolved": "0.65 eV"}}, "failed": {"barrier for electrons": "an error in a change of 1.63 eV, against a bar of 0.50 and 1.60 for predicting no change"}}, "known_limit": "Against 12 measured cases on GaN and SiC, ten of this method's conduction edges were within about 0.8 eV, as often high as low. MgO's was about 3 eV too low, and that of an oxide of Al and Ti 1.5 eV too high. So a change in the barrier for electrons between insulators was no better than predicting none.", "caveats": ["By our own rule, a cell is partly crystallised if its cations' strongest Bragg peak is over half a perfect crystal's. Glassy ones have 0.15 to 0.4 of it, and some lie between.", "The hybrid's gaps of these glasses can miss those of real films by about 2 eV either way. Silica's is 9.9 eV against a measured 8.9 (Afanas'ev and Stesmans, 2000), and MgO's barriers on GaN are 2.3 eV for holes and 0.1 for electrons, against a measured 1.2 and 2.8 (Supardan and colleagues, 2019)."], "quench_ps": 13.8, "partly_crystallised": false, "strongest_bragg_peak_of_the_cations": 0.312, "barriers_ev": {"electrons": 1.053, "holes": 1.459}, "r2scan_gap_at_one_k_point_ev": 2.36, "largest_force_left_ev_angstrom": 0.117, "structure_from_learned_potential": {"lattice_angstrom": [[9.567, 5.524, 0.0], [-9.567, 5.524, 0.0], [0.0, 0.0, 44.908]], "sites_fractional": [["Ga", 0.9999, 0.5043, 0.6244], ["Ga", 0.1657, 0.841, 0.6247], ["Ga", 0.0003, 0.0048, 0.6238], ["Ga", 0.1693, 0.3356, 0.6247], ["Ga", 0.3322, 0.6719, 0.6238], ["Ga", 0.3344, 0.1693, 0.6247], ["Ga", 0.5032, 0.5033, 0.6252], ["Ga", 0.6605, 0.8349, 0.6232], ["Ga", 0.5001, 0.005, 0.6246], ["Ga", 0.6674, 0.3353, 0.6243], ["Ga", 0.8333, 0.6765, 0.6226], ["Ga", 0.8334, 0.1688, 0.6254], ["N", 0.1649, 0.6705, 0.6105], ["N", 0.3346, 0.0044, 0.6102], ["N", 0.1677, 0.1699, 0.6102], ["N", 0.3349, 0.5042, 0.6111], ["N", 0.4966, 0.8371, 0.6095], ["N", 0.5018, 0.3363, 0.6104], ["N", 0.6641, 0.6697, 0.6095], ["N", 0.8311, 0.0021, 0.6104], ["N", 0.6687, 0.1708, 0.6103], ["N", 0.8331, 0.5054, 0.6111], ["N", 0.9998, 0.8395, 0.6092], ["N", 0.002, 0.3373, 0.6112], ["Ga", 0.1664, 0.6673, 0.567], ["Ga", 0.3337, 0.0005, 0.567], ["Ga", 0.167, 0.167, 0.5668], ["Ga", 0.3337, 0.5005, 0.5673], ["Ga", 0.4995, 0.8339, 0.5665], ["Ga", 0.5002, 0.3336, 0.567], ["Ga", 0.6659, 0.6667, 0.5664], ["Ga", 0.8332, 0.0004, 0.5669], ["Ga", 0.667, 0.167, 0.567], ["Ga", 0.8333, 0.5004, 0.567], ["Ga", 0.0005, 0.8344, 0.5664], ["Ga", 0.0003, 0.3337, 0.5673], ["N", 0.0, 0.5, 0.5527], ["N", 0.1667, 0.8333, 0.5527], ["N", 0.0, 0.0, 0.5527], ["N", 0.1667, 0.3333, 0.5527], ["N", 0.3333, 0.6667, 0.5527], ["N", 0.3333, 0.1667, 0.5527], ["N", 0.5, 0.5, 0.5527], ["N", 0.6667, 0.8333, 0.5527], ["N", 0.5, 0.0, 0.5527], ["N", 0.6667, 0.3333, 0.5527], ["N", 0.8333, 0.6667, 0.5527], ["N", 0.8333, 0.1667, 0.5527], ["Ga", 0.0, 0.5, 0.5091], ["Ga", 0.1667, 0.8333, 0.5091], ["Ga", 0.0, 0.0, 0.5091], ["Ga", 0.1667, 0.3333, 0.5091], ["Ga", 0.3333, 0.6667, 0.5091], ["Ga", 0.3333, 0.1667, 0.5091], ["Ga", 0.5, 0.5, 0.5091], ["Ga", 0.6667, 0.8333, 0.5091], ["Ga", 0.5, 0.0, 0.5091], ["Ga", 0.6667, 0.3333, 0.5091], ["Ga", 0.8333, 0.6667, 0.5091], ["Ga", 0.8333, 0.1667, 0.5091], ["N", 0.1667, 0.6667, 0.4949], ["N", 0.3333, 1.0, 0.4949], ["N", 0.1667, 0.1667, 0.4949], ["N", 0.3333, 0.5, 0.4949], ["N", 0.5, 0.8333, 0.4949], ["N", 0.5, 0.3333, 0.4949], ["N", 0.6667, 0.6667, 0.4949], ["N", 0.8333, 1.0, 0.4949], ["N", 0.6667, 0.1667, 0.4949], ["N", 0.8333, 0.5, 0.4949], ["N", 0.0, 0.8333, 0.4949], ["N", 1.0, 0.3333, 0.4949], ["Ga", 0.1667, 0.6667, 0.4513], ["Ga", 0.3333, 1.0, 0.4513], ["Ga", 0.1667, 0.1667, 0.4513], ["Ga", 0.3333, 0.5, 0.4513], ["Ga", 0.5, 0.8333, 0.4513], ["Ga", 0.5, 0.3333, 0.4513], ["Ga", 0.6667, 0.6667, 0.4513], ["Ga", 0.8333, 1.0, 0.4513], ["Ga", 0.6667, 0.1667, 0.4513], ["Ga", 0.8333, 0.5, 0.4513], ["Ga", 0.0, 0.8333, 0.4513], ["Ga", 1.0, 0.3333, 0.4513], ["N", 0.0, 0.5, 0.437], ["N", 0.1667, 0.8333, 0.437], ["N", 0.0, 0.0, 0.437], ["N", 0.1667, 0.3333, 0.437], ["N", 0.3333, 0.6667, 0.437], ["N", 0.3333, 0.1667, 0.437], ["N", 0.5, 0.5, 0.437], ["N", 0.6667, 0.8333, 0.437], ["N", 0.5, 0.0, 0.437], ["N", 0.6667, 0.3333, 0.437], ["N", 0.8333, 0.6667, 0.437], ["N", 0.8333, 0.1667, 0.437], ["Ga", 0.0, 0.5, 0.3934], ["Ga", 0.1667, 0.8333, 0.3934], ["Ga", 0.0, 0.0, 0.3934], ["Ga", 0.1667, 0.3333, 0.3934], ["Ga", 0.3333, 0.6667, 0.3934], ["Ga", 0.3333, 0.1667, 0.3934], ["Ga", 0.5, 0.5, 0.3934], ["Ga", 0.6667, 0.8333, 0.3934], ["Ga", 0.5, 0.0, 0.3934], ["Ga", 0.6667, 0.3333, 0.3934], ["Ga", 0.8333, 0.6667, 0.3934], ["Ga", 0.8333, 0.1667, 0.3934], ["N", 0.1667, 0.6667, 0.3792], ["N", 0.3333, 1.0, 0.3792], ["N", 0.1667, 0.1667, 0.3792], ["N", 0.3333, 0.5, 0.3792], ["N", 0.5, 0.8333, 0.3792], ["N", 0.5, 0.3333, 0.3792], ["N", 0.6667, 0.6667, 0.3792], ["N", 0.8333, 1.0, 0.3792], ["N", 0.6667, 0.1667, 0.3792], ["N", 0.8333, 0.5, 0.3792], ["N", 0.0, 0.8333, 0.3792], ["N", 1.0, 0.3333, 0.3792], ["H", 0.3333, 1.0, 0.3565], ["H", 0.1667, 0.1667, 0.3565], ["H", 0.3333, 0.5, 0.3565], ["H", 0.5, 0.8333, 0.3565], ["H", 0.6667, 0.6667, 0.3565], ["H", 0.6667, 0.1667, 0.3565], ["H", 0.8333, 0.5, 0.3565], ["H", 0.0, 0.8333, 0.3565], ["H", 1.0, 0.3333, 0.3565], ["Ga", 0.0079, 0.4966, 0.9987], ["Ga", 0.173, 0.8294, 0.9996], ["Ga", 0.0017, 0.9963, 0.0013], ["Ga", 0.1795, 0.3366, 0.9997], ["Ga", 0.3368, 0.6645, 0.0015], ["Ga", 0.3374, 0.1649, 0.0012], ["Ga", 0.5069, 0.5019, 0.9996], ["Ga", 0.6696, 0.8314, 0.0015], ["Ga", 0.5065, 0.9993, 0.0005], ["Ga", 0.6727, 0.3306, 0.0004], ["Ga", 0.8382, 0.6622, 0.0016], ["Ga", 0.8424, 0.1656, 0.0008], ["N", 0.1684, 0.6635, 0.0146], ["N", 0.3385, 0.9981, 0.0144], ["N", 0.169, 0.1641, 0.014], ["N", 0.3421, 0.5011, 0.0153], ["N", 0.5047, 0.8328, 0.0149], ["N", 0.5059, 0.3329, 0.0139], ["N", 0.6727, 0.6654, 0.0149], ["N", 0.837, 0.9978, 0.015], ["N", 0.6736, 0.1658, 0.0143], ["N", 0.8393, 0.4965, 0.014], ["N", 0.0058, 0.8304, 0.0144], ["N", 0.0089, 0.3325, 0.0142], ["Ga", 0.1664, 0.6661, 0.0578], ["Ga", 0.3338, 0.9995, 0.0578], ["Ga", 0.1668, 0.1668, 0.0578], ["Ga", 0.3344, 0.5, 0.0582], ["Ga", 0.5005, 0.8334, 0.0582], ["Ga", 0.5009, 0.3337, 0.0576], ["Ga", 0.667, 0.6661, 0.0581], ["Ga", 0.8338, 0.9999, 0.0583], ["Ga", 0.6675, 0.1665, 0.0579], ["Ga", 0.8344, 0.4993, 0.0577], ["Ga", 0.0011, 0.833, 0.0579], ["Ga", 0.0015, 0.3337, 0.0576], ["N", 0.0, 0.5, 0.0721], ["N", 0.1667, 0.8333, 0.0721], ["N", 0.0, 0.0, 0.0721], ["N", 0.1667, 0.3333, 0.0721], ["N", 0.3333, 0.6667, 0.0721], ["N", 0.3333, 0.1667, 0.0721], ["N", 0.5, 0.5, 0.0721], ["N", 0.6667, 0.8333, 0.0721], ["N", 0.5, 0.0, 0.0721], ["N", 0.6667, 0.3333, 0.0721], ["N", 0.8333, 0.6667, 0.0721], ["N", 0.8333, 0.1667, 0.0721], ["Ga", 0.0, 0.5, 0.1157], ["Ga", 0.1667, 0.8333, 0.1157], ["Ga", 0.0, 0.0, 0.1157], ["Ga", 0.1667, 0.3333, 0.1157], ["Ga", 0.3333, 0.6667, 0.1157], ["Ga", 0.3333, 0.1667, 0.1157], ["Ga", 0.5, 0.5, 0.1157], ["Ga", 0.6667, 0.8333, 0.1157], ["Ga", 0.5, 0.0, 0.1157], ["Ga", 0.6667, 0.3333, 0.1157], ["Ga", 0.8333, 0.6667, 0.1157], ["Ga", 0.8333, 0.1667, 0.1157], ["N", 0.1667, 0.6667, 0.1299], ["N", 0.3333, 1.0, 0.1299], ["N", 0.1667, 0.1667, 0.1299], ["N", 0.3333, 0.5, 0.1299], ["N", 0.5, 0.8333, 0.1299], ["N", 0.5, 0.3333, 0.1299], ["N", 0.6667, 0.6667, 0.1299], ["N", 0.8333, 1.0, 0.1299], ["N", 0.6667, 0.1667, 0.1299], ["N", 0.8333, 0.5, 0.1299], ["N", 0.0, 0.8333, 0.1299], ["N", 1.0, 0.3333, 0.1299], ["Ga", 0.1667, 0.6667, 0.1735], ["Ga", 0.3333, 1.0, 0.1735], ["Ga", 0.1667, 0.1667, 0.1735], ["Ga", 0.3333, 0.5, 0.1735], ["Ga", 0.5, 0.8333, 0.1735], ["Ga", 0.5, 0.3333, 0.1735], ["Ga", 0.6667, 0.6667, 0.1735], ["Ga", 0.8333, 1.0, 0.1735], ["Ga", 0.6667, 0.1667, 0.1735], ["Ga", 0.8333, 0.5, 0.1735], ["Ga", 0.0, 0.8333, 0.1735], ["Ga", 1.0, 0.3333, 0.1735], ["N", 0.0, 0.5, 0.1878], ["N", 0.1667, 0.8333, 0.1878], ["N", 0.0, 0.0, 0.1878], ["N", 0.1667, 0.3333, 0.1878], ["N", 0.3333, 0.6667, 0.1878], ["N", 0.3333, 0.1667, 0.1878], ["N", 0.5, 0.5, 0.1878], ["N", 0.6667, 0.8333, 0.1878], ["N", 0.5, 0.0, 0.1878], ["N", 0.6667, 0.3333, 0.1878], ["N", 0.8333, 0.6667, 0.1878], ["N", 0.8333, 0.1667, 0.1878], ["Ga", 0.0, 0.5, 0.2313], ["Ga", 0.1667, 0.8333, 0.2313], ["Ga", 0.0, 0.0, 0.2313], ["Ga", 0.1667, 0.3333, 0.2313], ["Ga", 0.3333, 0.6667, 0.2313], ["Ga", 0.3333, 0.1667, 0.2313], ["Ga", 0.5, 0.5, 0.2313], ["Ga", 0.6667, 0.8333, 0.2313], ["Ga", 0.5, 0.0, 0.2313], ["Ga", 0.6667, 0.3333, 0.2313], ["Ga", 0.8333, 0.6667, 0.2313], ["Ga", 0.8333, 0.1667, 0.2313], ["N", 0.1667, 0.6667, 0.2456], ["N", 0.3333, 1.0, 0.2456], ["N", 0.1667, 0.1667, 0.2456], ["N", 0.3333, 0.5, 0.2456], ["N", 0.5, 0.8333, 0.2456], ["N", 0.5, 0.3333, 0.2456], ["N", 0.6667, 0.6667, 0.2456], ["N", 0.8333, 1.0, 0.2456], ["N", 0.6667, 0.1667, 0.2456], ["N", 0.8333, 0.5, 0.2456], ["N", 0.0, 0.8333, 0.2456], ["N", 1.0, 0.3333, 0.2456], ["H", 0.3333, 1.0, 0.2683], ["H", 0.1667, 0.1667, 0.2683], ["H", 0.3333, 0.5, 0.2683], ["H", 0.5, 0.8333, 0.2683], ["H", 0.6667, 0.6667, 0.2683], ["H", 0.6667, 0.1667, 0.2683], ["H", 0.8333, 0.5, 0.2683], ["H", 0.0, 0.8333, 0.2683], ["H", 1.0, 0.3333, 0.2683], ["O", 0.7658, 0.7549, 0.906], ["O", 0.4004, 0.4556, 0.8419], ["O", 0.2633, 0.4654, 0.7756], ["Lu", 0.3717, 0.1326, 0.811], ["Lu", 0.5612, 0.9623, 0.8092], ["Lu", 0.4989, 0.3266, 0.6926], ["O", 0.5929, 0.6347, 0.7852], ["O", 0.4419, 0.7808, 0.7808], ["Lu", 0.3715, 0.8404, 0.9337], ["Lu", 0.5574, 0.1306, 0.8713], ["Lu", 0.1649, 0.1381, 0.6929], ["O", 0.3506, 0.356, 0.7222], ["O", 0.0011, 0.4796, 0.9578], ["O", 0.9336, 0.6024, 0.8912], ["O", 0.5141, 0.1773, 0.7193], ["O", 0.5692, 0.2844, 0.8362], ["O", 0.0365, 0.7941, 0.847], ["O", 0.3298, 0.6798, 0.6656], ["O", 0.4136, 0.3985, 0.901], ["Lu", 0.6301, 0.8016, 0.7536], ["Lu", 0.0592, 0.3986, 0.8035], ["O", 0.7122, 0.151, 0.8371], ["O", 0.1791, 0.0238, 0.7293], ["Lu", 0.8624, 0.1348, 0.7543], ["Lu", 0.2252, 0.3118, 0.8716], ["Lu", 0.8264, 0.538, 0.6873], ["O", 0.8495, 0.312, 0.7228], ["O", 0.3394, 0.6731, 0.9613], ["O", 0.0586, 0.2147, 0.7251], ["O", 0.1946, 0.84, 0.9584], ["O", 0.6829, 0.4796, 0.7247], ["Ti", 0.9054, 0.742, 0.8774], ["Lu", 0.4018, 0.6134, 0.8157], ["Lu", 0.0371, 0.3094, 0.933], ["Lu", 0.3636, 0.0179, 0.7457], ["O", 0.4677, 0.6764, 0.7229], ["O", 0.9127, 0.7435, 0.7896], ["O", 0.7449, 0.9604, 0.7865], ["Lu", 0.0118, 0.3395, 0.6916], ["Ti", 0.8247, 0.808, 0.944], ["Lu", 0.5624, 0.4406, 0.8639], ["O", 0.6901, 0.8243, 0.9605], ["O", 0.2091, 0.9109, 0.7838], ["O", 0.8409, 0.1831, 0.6661], ["O", 0.3978, 0.9832, 0.8413], ["O", 0.0446, 0.1725, 0.8996], ["O", 0.8981, 0.4502, 0.8305], ["Lu", 0.6966, 0.155, 0.9345], ["Ti", 0.2102, 0.2897, 0.7584], ["O", 0.3359, 0.1813, 0.6654], ["O", 0.3348, 0.1645, 0.96], ["Lu", 0.0843, 0.7208, 0.8076], ["O", 0.1747, 0.5213, 0.7135], ["O", 0.3529, 0.0035, 0.9051], ["O", 0.0689, 0.571, 0.7738], ["O", 0.0457, 0.8899, 0.8998], ["Ti", 0.7389, 0.3145, 0.8141], ["Lu", 0.6345, 0.822, 0.8813], ["O", 0.5118, 0.0965, 0.7841], ["Lu", 0.2176, 0.9597, 0.8679], ["O", 0.2631, 0.15, 0.8512], ["O", 0.6733, 0.9919, 0.7228], ["O", 0.8547, 0.1641, 0.9597], ["Lu", 0.175, 0.9942, 0.937], ["Lu", 0.0459, 0.4912, 0.8706], ["Lu", 0.1592, 0.7006, 0.6901], ["O", 0.0476, 0.3138, 0.8473], ["O", 0.8402, 0.9353, 0.8546], ["O", 0.5187, 0.0132, 0.6652], ["Lu", 0.6731, 0.1657, 0.6944], ["Lu", 0.3501, 0.514, 0.6906], ["O", 0.8348, 0.8528, 0.7329], ["O", 0.3215, 0.8294, 0.7227], ["O", 0.9885, 0.9641, 0.9594], ["O", 0.5259, 0.0017, 0.9593], ["Lu", 0.8543, 0.4915, 0.9323], ["O", 0.2114, 0.3614, 0.9595], ["O", 0.9941, 0.0135, 0.6652], ["O", 0.6747, 0.3406, 0.6667], ["O", 0.678, 0.3259, 0.9579], ["O", 0.1864, 0.4669, 0.9001], ["O", 0.5163, 0.504, 0.9586], ["O", 0.9807, 0.659, 0.7219], ["O", 0.1929, 0.5981, 0.8302], ["Lu", 0.275, 0.6491, 0.751], ["O", 0.8397, 0.6589, 0.9589], ["O", 0.1771, 0.3344, 0.6666], ["O", 0.5058, 0.4972, 0.6661], ["O", 0.8255, 0.695, 0.6639], ["Lu", 0.5494, 0.4464, 0.7627], ["O", 0.993, 0.5101, 0.6668], ["Lu", 0.4976, 0.8485, 0.6919], ["Lu", 0.3702, 0.5423, 0.9313], ["Lu", 0.8805, 0.1332, 0.8691], ["O", 0.6428, 0.8274, 0.6643], ["O", 0.7342, 0.6445, 0.8534], ["Lu", 0.8622, 0.4662, 0.7533], ["O", 0.6141, 0.3136, 0.8991], ["O", 0.1546, 0.847, 0.6644], ["O", 0.8808, 0.3249, 0.9038], ["O", 0.5643, 0.7914, 0.8366], ["O", 0.3471, 0.2603, 0.7766], ["O", 0.8481, 0.2865, 0.7831], ["O", 0.6692, 0.0321, 0.8939], ["Lu", 0.8193, 0.8586, 0.6861], ["Lu", 0.7738, 0.7945, 0.8164], ["O", 0.0557, 0.2101, 0.782], ["Lu", 0.4947, 0.3274, 0.9363], ["Lu", 0.0109, 0.8391, 0.7488], ["O", 0.6969, 0.4134, 0.7852], ["O", 0.4492, 0.7347, 0.9057]]}, "structure_after_r2scan": {"lattice_angstrom": [[9.567, 5.524, 0.0], [-9.567, 5.524, 0.0], [0.0, 0.0, 44.908]], "sites_fractional": [["Ga", 0.9976, 0.5038, 0.6242], ["Ga", 0.1639, 0.841, 0.6244], ["Ga", 0.9954, 0.0014, 0.624], ["Ga", 0.1643, 0.3333, 0.6248], ["Ga", 0.3292, 0.6711, 0.6239], ["Ga", 0.3305, 0.1678, 0.6247], ["Ga", 0.4995, 0.5026, 0.625], ["Ga", 0.6594, 0.8344, 0.6238], ["Ga", 0.4976, 0.0041, 0.6252], ["Ga", 0.663, 0.3334, 0.6242], ["Ga", 0.8306, 0.6726, 0.6231], ["Ga", 0.8295, 0.1681, 0.626], ["N", 0.1629, 0.6704, 0.6103], ["N", 0.3332, 0.0044, 0.6101], ["N", 0.1631, 0.1673, 0.6104], ["N", 0.3308, 0.5025, 0.6112], ["N", 0.4954, 0.8364, 0.61], ["N", 0.4978, 0.3352, 0.6104], ["N", 0.6625, 0.6692, 0.6099], ["N", 0.8285, 0.0018, 0.6107], ["N", 0.6652, 0.1693, 0.6104], ["N", 0.8297, 0.5027, 0.6108], ["N", 0.9962, 0.8371, 0.6094], ["N", 0.9981, 0.3358, 0.6111], ["Ga", 0.1662, 0.6673, 0.567], ["Ga", 0.3338, 0.0007, 0.5671], ["Ga", 0.1664, 0.1667, 0.567], ["Ga", 0.3331, 0.5002, 0.5674], ["Ga", 0.4994, 0.834, 0.5669], ["Ga", 0.4997, 0.3335, 0.5671], ["Ga", 0.6658, 0.6668, 0.5668], ["Ga", 0.8328, 0.0005, 0.5672], ["Ga", 0.6666, 0.1667, 0.5672], ["Ga", 0.8328, 0.5002, 0.567], ["Ga", 0.9999, 0.8341, 0.5666], ["Ga", 0.9997, 0.3334, 0.5674], ["N", 0.0, 0.5, 0.5527], ["N", 0.1667, 0.8333, 0.5527], ["N", 0.0, 0.0, 0.5527], ["N", 0.1667, 0.3333, 0.5527], ["N", 0.3333, 0.6667, 0.5527], ["N", 0.3333, 0.1667, 0.5527], ["N", 0.5, 0.5, 0.5527], ["N", 0.6667, 0.8333, 0.5527], ["N", 0.5, 0.0, 0.5527], ["N", 0.6667, 0.3333, 0.5527], ["N", 0.8333, 0.6667, 0.5527], ["N", 0.8333, 0.1667, 0.5527], ["Ga", 0.0, 0.5, 0.5091], ["Ga", 0.1667, 0.8333, 0.5091], ["Ga", 0.0, 0.0, 0.5091], ["Ga", 0.1667, 0.3333, 0.5091], ["Ga", 0.3333, 0.6667, 0.5091], ["Ga", 0.3333, 0.1667, 0.5091], ["Ga", 0.5, 0.5, 0.5091], ["Ga", 0.6667, 0.8333, 0.5091], ["Ga", 0.5, 0.0, 0.5091], ["Ga", 0.6667, 0.3333, 0.5091], ["Ga", 0.8333, 0.6667, 0.5091], ["Ga", 0.8333, 0.1667, 0.5091], ["N", 0.1667, 0.6667, 0.4949], ["N", 0.3333, 1.0, 0.4949], ["N", 0.1667, 0.1667, 0.4949], ["N", 0.3333, 0.5, 0.4949], ["N", 0.5, 0.8333, 0.4949], ["N", 0.5, 0.3333, 0.4949], ["N", 0.6667, 0.6667, 0.4949], ["N", 0.8333, 1.0, 0.4949], ["N", 0.6667, 0.1667, 0.4949], ["N", 0.8333, 0.5, 0.4949], ["N", 0.0, 0.8333, 0.4949], ["N", 1.0, 0.3333, 0.4949], ["Ga", 0.1667, 0.6667, 0.4513], ["Ga", 0.3333, 1.0, 0.4513], ["Ga", 0.1667, 0.1667, 0.4513], ["Ga", 0.3333, 0.5, 0.4513], ["Ga", 0.5, 0.8333, 0.4513], ["Ga", 0.5, 0.3333, 0.4513], ["Ga", 0.6667, 0.6667, 0.4513], ["Ga", 0.8333, 1.0, 0.4513], ["Ga", 0.6667, 0.1667, 0.4513], ["Ga", 0.8333, 0.5, 0.4513], ["Ga", 0.0, 0.8333, 0.4513], ["Ga", 1.0, 0.3333, 0.4513], ["N", 0.0, 0.5, 0.437], ["N", 0.1667, 0.8333, 0.437], ["N", 0.0, 0.0, 0.437], ["N", 0.1667, 0.3333, 0.437], ["N", 0.3333, 0.6667, 0.437], ["N", 0.3333, 0.1667, 0.437], ["N", 0.5, 0.5, 0.437], ["N", 0.6667, 0.8333, 0.437], ["N", 0.5, 0.0, 0.437], ["N", 0.6667, 0.3333, 0.437], ["N", 0.8333, 0.6667, 0.437], ["N", 0.8333, 0.1667, 0.437], ["Ga", 0.0, 0.5, 0.3934], ["Ga", 0.1667, 0.8333, 0.3934], ["Ga", 0.0, 0.0, 0.3934], ["Ga", 0.1667, 0.3333, 0.3934], ["Ga", 0.3333, 0.6667, 0.3934], ["Ga", 0.3333, 0.1667, 0.3934], ["Ga", 0.5, 0.5, 0.3934], ["Ga", 0.6667, 0.8333, 0.3934], ["Ga", 0.5, 0.0, 0.3934], ["Ga", 0.6667, 0.3333, 0.3934], ["Ga", 0.8333, 0.6667, 0.3934], ["Ga", 0.8333, 0.1667, 0.3934], ["N", 0.1667, 0.6667, 0.3792], ["N", 0.3333, 1.0, 0.3792], ["N", 0.1667, 0.1667, 0.3792], ["N", 0.3333, 0.5, 0.3792], ["N", 0.5, 0.8333, 0.3792], ["N", 0.5, 0.3333, 0.3792], ["N", 0.6667, 0.6667, 0.3792], ["N", 0.8333, 1.0, 0.3792], ["N", 0.6667, 0.1667, 0.3792], ["N", 0.8333, 0.5, 0.3792], ["N", 0.0, 0.8333, 0.3792], ["N", 1.0, 0.3333, 0.3792], ["H", 0.3333, 1.0, 0.3565], ["H", 0.1667, 0.1667, 0.3565], ["H", 0.3333, 0.5, 0.3565], ["H", 0.5, 0.8333, 0.3565], ["H", 0.6667, 0.6667, 0.3565], ["H", 0.6667, 0.1667, 0.3565], ["H", 0.8333, 0.5, 0.3565], ["H", 0.0, 0.8333, 0.3565], ["H", 1.0, 0.3333, 0.3565], ["Ga", 0.0071, 0.4956, 0.999], ["Ga", 0.1705, 0.8276, 0.0001], ["Ga", 1.0, 0.9958, 0.0009], ["Ga", 0.1749, 0.3342, 0.9995], ["Ga", 0.3351, 0.6631, 0.0016], ["Ga", 0.3342, 0.1625, 0.0012], ["Ga", 0.5035, 0.5006, 0.9991], ["Ga", 0.6693, 0.8308, 0.0009], ["Ga", 0.504, 0.9983, 0.0001], ["Ga", 0.6705, 0.3308, 0.0001], ["Ga", 0.8367, 0.6631, 0.0014], ["Ga", 0.8378, 0.1643, 0.0003], ["N", 0.1675, 0.6625, 0.0149], ["N", 0.3366, 0.9968, 0.0145], ["N", 0.1672, 0.1632, 0.0141], ["N", 0.3389, 0.4986, 0.0151], ["N", 0.5042, 0.8324, 0.0145], ["N", 0.5032, 0.3317, 0.0136], ["N", 0.6702, 0.664, 0.0146], ["N", 0.8355, 0.9976, 0.0148], ["N", 0.6704, 0.1654, 0.0142], ["N", 0.8379, 0.4968, 0.0137], ["N", 0.004, 0.8303, 0.0144], ["N", 0.0053, 0.3301, 0.0143], ["Ga", 0.1662, 0.6659, 0.0579], ["Ga", 0.3338, 0.9994, 0.0578], ["Ga", 0.1665, 0.1667, 0.0577], ["Ga", 0.334, 0.4996, 0.058], ["Ga", 0.5006, 0.8334, 0.0579], ["Ga", 0.5006, 0.3337, 0.0574], ["Ga", 0.6666, 0.666, 0.0579], ["Ga", 0.8336, 0.9999, 0.058], ["Ga", 0.6671, 0.1665, 0.0577], ["Ga", 0.8343, 0.4994, 0.0575], ["Ga", 0.0008, 0.833, 0.0579], ["Ga", 0.0011, 0.3332, 0.0575], ["N", 0.0, 0.5, 0.0721], ["N", 0.1667, 0.8333, 0.0721], ["N", 0.0, 0.0, 0.0721], ["N", 0.1667, 0.3333, 0.0721], ["N", 0.3333, 0.6667, 0.0721], ["N", 0.3333, 0.1667, 0.0721], ["N", 0.5, 0.5, 0.0721], ["N", 0.6667, 0.8333, 0.0721], ["N", 0.5, 0.0, 0.0721], ["N", 0.6667, 0.3333, 0.0721], ["N", 0.8333, 0.6667, 0.0721], ["N", 0.8333, 0.1667, 0.0721], ["Ga", 0.0, 0.5, 0.1157], ["Ga", 0.1667, 0.8333, 0.1157], ["Ga", 0.0, 0.0, 0.1157], ["Ga", 0.1667, 0.3333, 0.1157], ["Ga", 0.3333, 0.6667, 0.1157], ["Ga", 0.3333, 0.1667, 0.1157], ["Ga", 0.5, 0.5, 0.1157], ["Ga", 0.6667, 0.8333, 0.1157], ["Ga", 0.5, 0.0, 0.1157], ["Ga", 0.6667, 0.3333, 0.1157], ["Ga", 0.8333, 0.6667, 0.1157], ["Ga", 0.8333, 0.1667, 0.1157], ["N", 0.1667, 0.6667, 0.1299], ["N", 0.3333, 1.0, 0.1299], ["N", 0.1667, 0.1667, 0.1299], ["N", 0.3333, 0.5, 0.1299], ["N", 0.5, 0.8333, 0.1299], ["N", 0.5, 0.3333, 0.1299], ["N", 0.6667, 0.6667, 0.1299], ["N", 0.8333, 1.0, 0.1299], ["N", 0.6667, 0.1667, 0.1299], ["N", 0.8333, 0.5, 0.1299], ["N", 0.0, 0.8333, 0.1299], ["N", 1.0, 0.3333, 0.1299], ["Ga", 0.1667, 0.6667, 0.1735], ["Ga", 0.3333, 1.0, 0.1735], ["Ga", 0.1667, 0.1667, 0.1735], ["Ga", 0.3333, 0.5, 0.1735], ["Ga", 0.5, 0.8333, 0.1735], ["Ga", 0.5, 0.3333, 0.1735], ["Ga", 0.6667, 0.6667, 0.1735], ["Ga", 0.8333, 1.0, 0.1735], ["Ga", 0.6667, 0.1667, 0.1735], ["Ga", 0.8333, 0.5, 0.1735], ["Ga", 0.0, 0.8333, 0.1735], ["Ga", 1.0, 0.3333, 0.1735], ["N", 0.0, 0.5, 0.1878], ["N", 0.1667, 0.8333, 0.1878], ["N", 0.0, 0.0, 0.1878], ["N", 0.1667, 0.3333, 0.1878], ["N", 0.3333, 0.6667, 0.1878], ["N", 0.3333, 0.1667, 0.1878], ["N", 0.5, 0.5, 0.1878], ["N", 0.6667, 0.8333, 0.1878], ["N", 0.5, 0.0, 0.1878], ["N", 0.6667, 0.3333, 0.1878], ["N", 0.8333, 0.6667, 0.1878], ["N", 0.8333, 0.1667, 0.1878], ["Ga", 0.0, 0.5, 0.2313], ["Ga", 0.1667, 0.8333, 0.2313], ["Ga", 0.0, 0.0, 0.2313], ["Ga", 0.1667, 0.3333, 0.2313], ["Ga", 0.3333, 0.6667, 0.2313], ["Ga", 0.3333, 0.1667, 0.2313], ["Ga", 0.5, 0.5, 0.2313], ["Ga", 0.6667, 0.8333, 0.2313], ["Ga", 0.5, 0.0, 0.2313], ["Ga", 0.6667, 0.3333, 0.2313], ["Ga", 0.8333, 0.6667, 0.2313], ["Ga", 0.8333, 0.1667, 0.2313], ["N", 0.1667, 0.6667, 0.2456], ["N", 0.3333, 1.0, 0.2456], ["N", 0.1667, 0.1667, 0.2456], ["N", 0.3333, 0.5, 0.2456], ["N", 0.5, 0.8333, 0.2456], ["N", 0.5, 0.3333, 0.2456], ["N", 0.6667, 0.6667, 0.2456], ["N", 0.8333, 1.0, 0.2456], ["N", 0.6667, 0.1667, 0.2456], ["N", 0.8333, 0.5, 0.2456], ["N", 0.0, 0.8333, 0.2456], ["N", 1.0, 0.3333, 0.2456], ["H", 0.3333, 1.0, 0.2683], ["H", 0.1667, 0.1667, 0.2683], ["H", 0.3333, 0.5, 0.2683], ["H", 0.5, 0.8333, 0.2683], ["H", 0.6667, 0.6667, 0.2683], ["H", 0.6667, 0.1667, 0.2683], ["H", 0.8333, 0.5, 0.2683], ["H", 0.0, 0.8333, 0.2683], ["H", 1.0, 0.3333, 0.2683], ["O", 0.7447, 0.7349, 0.9058], ["O", 0.377, 0.4273, 0.8406], ["O", 0.2407, 0.4458, 0.7753], ["Lu", 0.3449, 0.1094, 0.811], ["Lu", 0.537, 0.9356, 0.8093], ["Lu", 0.489, 0.3277, 0.6921], ["O", 0.5733, 0.612, 0.7859], ["O", 0.4236, 0.7562, 0.7812], ["Lu", 0.3638, 0.8314, 0.9341], ["Lu", 0.5274, 0.099, 0.8702], ["Lu", 0.1528, 0.1343, 0.6925], ["O", 0.334, 0.3458, 0.722], ["O", 0.0024, 0.4773, 0.9583], ["O", 0.9165, 0.5861, 0.8903], ["O", 0.5028, 0.1809, 0.7206], ["O", 0.543, 0.2536, 0.8358], ["O", 0.0033, 0.7777, 0.8455], ["O", 0.3246, 0.679, 0.6656], ["O", 0.3946, 0.3812, 0.9007], ["Lu", 0.6099, 0.7762, 0.7548], ["Lu", 0.0328, 0.3748, 0.8021], ["O", 0.6868, 0.1206, 0.8362], ["O", 0.1658, 0.0195, 0.7292], ["Lu", 0.8457, 0.0952, 0.7556], ["Lu", 0.203, 0.2913, 0.8712], ["Lu", 0.8192, 0.5212, 0.689], ["O", 0.8362, 0.3505, 0.7176], ["O", 0.3347, 0.6652, 0.9616], ["O", 0.0406, 0.2074, 0.7255], ["O", 0.1875, 0.8313, 0.959], ["O", 0.6675, 0.4862, 0.7251], ["Ti", 0.8783, 0.7206, 0.8777], ["Lu", 0.3756, 0.5881, 0.8162], ["Lu", 0.02, 0.2916, 0.9321], ["Lu", 0.3515, 0.0143, 0.7452], ["O", 0.4563, 0.6684, 0.7225], ["O", 0.891, 0.7049, 0.7874], ["O", 0.7234, 0.9322, 0.7885], ["Lu", 0.9986, 0.3377, 0.6925], ["Ti", 0.8285, 0.8085, 0.9421], ["Lu", 0.5375, 0.4105, 0.8631], ["O", 0.6967, 0.8237, 0.9602], ["O", 0.1874, 0.9005, 0.7835], ["O", 0.8297, 0.1835, 0.6666], ["O", 0.3613, 0.95, 0.8405], ["O", 0.0187, 0.1513, 0.8985], ["O", 0.869, 0.4143, 0.8288], ["Lu", 0.6832, 0.154, 0.9324], ["Ti", 0.1909, 0.2715, 0.7581], ["O", 0.3255, 0.1803, 0.6654], ["O", 0.328, 0.1558, 0.9599], ["Lu", 0.0741, 0.7085, 0.8079], ["O", 0.1648, 0.5195, 0.7127], ["O", 0.3282, 0.9773, 0.9043], ["O", 0.0543, 0.5579, 0.7742], ["O", 0.0188, 0.8653, 0.902], ["Ti", 0.7104, 0.2802, 0.8113], ["Lu", 0.6134, 0.8013, 0.8816], ["O", 0.4925, 0.0768, 0.7851], ["Lu", 0.1881, 0.9334, 0.8679], ["O", 0.241, 0.1271, 0.8522], ["O", 0.6588, 0.9916, 0.7243], ["O", 0.8382, 0.1605, 0.9594], ["Lu", 0.1698, 0.9836, 0.9365], ["Lu", 0.02, 0.467, 0.8695], ["Lu", 0.1521, 0.7039, 0.69], ["O", 0.0261, 0.2915, 0.8462], ["O", 0.8184, 0.9076, 0.8543], ["O", 0.5126, 0.0109, 0.6659], ["Lu", 0.6624, 0.165, 0.696], ["Lu", 0.3365, 0.5082, 0.6903], ["O", 0.8297, 0.8673, 0.7355], ["O", 0.3136, 0.825, 0.7234], ["O", 0.9891, 0.9651, 0.9594], ["O", 0.5168, 0.9993, 0.9588], ["Lu", 0.8571, 0.4924, 0.9338], ["O", 0.1956, 0.3492, 0.959], ["O", 0.9813, 0.002, 0.6656], ["O", 0.6602, 0.3349, 0.6663], ["O", 0.674, 0.3297, 0.9576], ["O", 0.1668, 0.4479, 0.899], ["O", 0.5036, 0.4966, 0.9582], ["O", 0.9744, 0.666, 0.7222], ["O", 0.1683, 0.5769, 0.8301], ["Lu", 0.2565, 0.6368, 0.7509], ["O", 0.8412, 0.6613, 0.9588], ["O", 0.1625, 0.3281, 0.6667], ["O", 0.4948, 0.4968, 0.6658], ["O", 0.822, 0.6823, 0.6643], ["Lu", 0.5247, 0.4239, 0.762], ["O", 0.9923, 0.5124, 0.666], ["Lu", 0.4933, 0.8452, 0.6924], ["Lu", 0.351, 0.5262, 0.9307], ["Lu", 0.857, 0.1067, 0.8666], ["O", 0.6449, 0.8283, 0.6651], ["O", 0.7071, 0.6162, 0.8537], ["Lu", 0.8465, 0.473, 0.7553], ["O", 0.5831, 0.2754, 0.8988], ["O", 0.1567, 0.8532, 0.664], ["O", 0.8669, 0.3204, 0.9051], ["O", 0.5378, 0.7653, 0.8375], ["O", 0.326, 0.2366, 0.7759], ["O", 0.827, 0.2633, 0.7798], ["O", 0.6527, 0.0157, 0.8935], ["Lu", 0.813, 0.842, 0.6872], ["Lu", 0.7541, 0.7618, 0.8166], ["O", 0.0394, 0.1857, 0.7828], ["Lu", 0.4844, 0.3194, 0.9362], ["Lu", 0.0003, 0.8364, 0.7499], ["O", 0.6681, 0.3862, 0.7846], ["O", 0.4301, 0.719, 0.9057]]}, "definitions": "The barrier for holes is the channel's valence edge less the insulator's, and that for electrons is the insulator's conduction edge less the channel's. By our own rule, the glass's valence edge passes over one filled level for every 20 anions, which in oxides usually puts it 0.2 to 0.7 eV under the highest, and with nitrogen can put it further. Its conduction edge passes over up to as many empty levels that are spread over fewer than ten atoms.", "run_times": ["r²SCAN and HSE06 on the channel's crystal (4 atoms): 11 s on 16 vCPUs (Intel Xeon).", "melt, quench and vibrations of the glass with PET-MAD, 6 runs (102 atoms): 1,221 to 1,552 s each on 4 vCPUs (AMD EPYC, Intel Xeon).", "r²SCAN relaxation of the glass in the DFT code, 6 runs (102 atoms): 172 to 1,055 s each on 16 vCPUs (AMD EPYC, Intel Xeon).", "levels of the glass in the DFT code, once with HSE06 and twice with dielectric-dependent PBE0, 6 runs (102 atoms): 502 to 1,461 s each on 16 vCPUs (AMD EPYC, Intel Xeon).", "melt and quench of the insulator on the channel with PET-MAD, 10 runs (279 atoms): 645 to 2,019 s each on 16 vCPUs (AMD EPYC, Intel Xeon).", "r²SCAN relaxation of the stack in the DFT code, 10 runs (369 atoms): 510 to 1,086 s each on 16 vCPUs (AMD EPYC, Intel Xeon)."]}